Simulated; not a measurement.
{"formula": "Ti5Fe7", "space_group": "P-3m1", "property": "Bader charges", "method": {"name": "r²SCAN, with Bader's analysis of the density", "program": "our DFT code", "known_error": "In our tests on over 100 crystals, our DFT code's and VASP's mean charges of an element differed by 0.01 e in the median, and by about 0.3 e at most, in perchlorates, where our DFT code's match a calculation with all the electrons."}, "notes": ["Sites are numbered by element in the order of the structure's list, and are given only where an element's atoms differ by 0.05 e or more.", "A Bader charge is not an oxidation state: in a salt it's usually smaller, and in an alloy it also counts how the atoms share the space.", "Our own script averages the atoms' charges, and gives any maximum of the density on a bond between two like atoms of a non-metal or metalloid to those atoms.", "Electrons between the atoms, as in an electride, count as an atom's unless the density has a maximum there.", "The remaining notes are on the crystal's structure and ground state.", "r²SCAN puts the magnetic metals Cr, Fe and Co too low in energy beside many of their compounds, so one that has been made can seem unstable, most of all where that element is among its competing phases.", "r²SCAN can give a metal moments that are too large, or that the real one lacks, and can choose the wrong order."], "values": {"mean_charges_e": {"Ti": 1.14, "Fe": -0.81}, "charges_of_unlike_sites_e": {"Ti1": 0.82, "Ti2": 1.15, "Ti3": 1.28, "Fe1": -0.6, "Fe2": -0.85}, "mean_basin_volumes_Å3": {"Ti": 11.3, "Fe": 15.3}}, "structure": {"cell": {"a": 4.878, "c": 7.942}, "sites": [["Ti", "1a", 0, 0, 0], ["Ti", "2d", "1/3", "2/3", 0.0668], ["Ti", "2d", "1/3", "2/3", 0.4405], ["Fe", "1b", 0, 0, 0.5], ["Fe", "6i", 0.1705, 0.8295, 0.7453]], "relaxed_in": "r²SCAN", "starting_structure": "a guess, made by putting other elements into another crystal's structure, and relaxing or resizing it with learned potentials"}, "ground_state": {"method": "r²SCAN", "program": "our DFT code", "energy_above_hull_meV_per_atom": 55, "magnetic_order": "ferrimagnetic"}, "run_times": {"this_property": ["Our DFT code, r²SCAN single point with Bader charges (12 atoms, 700 k-points, spin-polarised): 50 s on 16 vCPUs (Intel Xeon)."]}}